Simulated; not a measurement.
{"what": "The least recoil energy that knocks F off a surface, as in sputtering and in the ion step of plasma atomic layer etching", "surface": "bare Si(100), with buckled dimers (p(2×2)), then modified (added F: 16 in the cell, or 13.5 per nm²)", "kick": "It's given to the F atom, along the outward normal.", "series": "Other records change the material, its ending, the modifier, its coverage, the kicked atoms or the angle.", "method": "Born–Oppenheimer molecular dynamics in plane-wave PAW DFT, with r²SCAN in VASP, a cutoff of 400 eV and no dipole correction. It has a shifted 2×2 mesh, Gaussian smearing of 0.08 eV, whose free energy it follows, and the PAW files F, H and Si.", "search": "The kicked atoms are given one common velocity, and the rest start still, at 0 K. Velocity Verlet moves them on VASP's forces, with no thermostat and a time step that keeps each move under about 0.1 Å. As bonds stretch, the electrons are solved again from spin-polarised starts, and a lower state is taken. A trial near the threshold then goes back to about where that state became the lower. The energy that it still gains is added to the outward motion of the kicked atoms and their ligands. A trial ends once the leading atom has turned back, or has come clear, with whatever it carries, by 2.5 Å more than the covalent radii's sum and at least 4 Å, or by 0.8 Å less once it's over the whole slab and pulled by under 0.2 eV/Å. One that does neither in 1.6 ps or 700 steps, or that nears the slab's next image, counts as not leaving. One that is clear counts as leaving if it has energy to spare. That is its kinetic energy along the normal, less the binding that remains and the numerical drift of the total energy, of which a hot molecule, or one with atoms that weren't kicked, is charged only its rise's share. The binding comes from the slab and the fragment calculated apart, each neutral and as it stands. Kicks are tried until one that takes it off and one that doesn't lie within 6%. That assumes that a stronger kick never does less, which can fail where the atom runs into others or can take them with it. Where that seemed likely, a weaker kick was tried too.", "limits": "This is one site and one direction, and counts only the first flight. What leaves is taken to be neutral, and the electrons stay in their lowest state that was found. Their total spin is free to change, which a real flight may be too quick for, and would then cost more. There are no vibrations, which would spread the threshold, and no spin–orbit coupling, which would lower it for a heavy open-shell atom. It isn't the ion energy at which sputtering begins, since an ion passes on only part of its energy, and that has to be turned outwards.", "check_against_measurements": "Three thresholds in r²SCAN were checked against electron-beam damage. A threshold's largest part is the energy to free an atom, which was checked by 24 elements' cohesive energies, without zero-point or spin–orbit terms. In r²SCAN those are a mean of 0.36 eV (6%) off, and the differences between elements 0.51 eV (25%), of which 94% have the right sign. The three thresholds meet the marks that were set beforehand, but those differences miss theirs, of 20%, so a comparison between elemental solids is rough. Its bonds to other elements weren't checked.", "slab": "F₁₆H₁₆Si₅₆, over 118 Å². The slab was cut from the bulk crystal, with 7 atomic layers and an H-capped back. The lowest 2 layers and their H are held. Of the surface before its modification: The p(2×2) buckling stands in for the real face's closely related c(4×2). The modified layer is the lowest, in r²SCAN+rVV10 in our DFT code, of those that learned potentials proposed after 15,369 trial structures. A plasma leaves a layer that is less ordered, and often thicker. Its lattice is r²SCAN+rVV10's, from our DFT code. Its free atoms were relaxed in r²SCAN in VASP, to a largest force of 0.03 eV/Å.", "threshold_in_r²SCAN": {"eV": 7.43, "between_eV": [7.169, 7.563], "found": "where the spare energy vanishes, by interpolation", "the_F_leaves_just_above_it_as": "F", "ratio_to_the_frozen_removal_energy": 1.29}, "the_kicked_atoms": {"about": "In r²SCAN, before the kick. Bonds are judged by distance, up to 1.25 times the covalent radii's sum, but none is counted between a compound's cations, and only one for an H on a non-metal. Bader's charges scatter by about 0.1 e between like atoms, and divide a bond between the host's own atoms unreliably.", "kicked_mass_Da": 19.0, "depth_of_the_F_under_the_highest_atom_Å": 0.0, "bonds_to_the_rest_Å": {"F–Si": [1.6]}, "Bader_charges_e": {"the_kicked_F": -0.84, "mean_of_the_atoms_that_hold_it": {"Si": 0.98}}, "the_slab's_gap_on_these_k_points_eV": 1.86}, "frozen_removal_energy": {"about": "The energy to take the kicked atoms far away with every atom frozen, theirs and the slab's, as single points on the r²SCAN structure. The slab and the free atoms are each neutral, and each the lowest that a few starting spins led to. The other methods start from r²SCAN's electronic states, and only rVV10 has long-range dispersion. Nothing relaxes, so it's more than a desorption energy.", "eV": {"r²SCAN": 5.76, "r²SCAN+rVV10": 5.81, "PBEsol": 6.1, "RPBE": 5.5, "HSE06": 5.63}, "the_methods": "agree that it costs energy", "spread_eV": 0.6, "spread_%_of_r²SCAN's": 10.5, "moments_in_r²SCAN_μB": {"free F": 1, "the slab that is left": 1.0}}, "trials_in_r²SCAN": [{"kick_eV": 7.169, "outcome": "F comes clear, but would fall back", "after_fs": 109, "steps_calculated": 58, "highest_rise_Å": 3.22, "kinetic_energy_along_the_normal_eV": 0.05, "binding_that_remains_eV": 0.42, "spare_eV": -0.4, "gained_by_changes_of_spin_state_eV": 0.03, "drift_of_the_total_energy_%_of_the_kick": 0.5}, {"kick_eV": 7.563, "outcome": "F leaves", "after_fs": 72, "steps_calculated": 48, "highest_rise_Å": 3.31, "kinetic_energy_along_the_normal_eV": 0.7, "binding_that_remains_eV": 0.43, "spare_eV": 0.21, "gained_by_changes_of_spin_state_eV": 0.01, "drift_of_the_total_energy_%_of_the_kick": 0.8}, {"kick_eV": 8.364, "outcome": "F leaves", "after_fs": 56, "steps_calculated": 38, "highest_rise_Å": 3.27, "kinetic_energy_along_the_normal_eV": 1.78, "binding_that_remains_eV": 0.41, "spare_eV": 1.29, "gained_by_changes_of_spin_state_eV": 0.12, "drift_of_the_total_energy_%_of_the_kick": 1.0}], "the_slowest_flight_that_left": {"about": "In r²SCAN, after the kick of 7.563 eV. The rise, the kinetic energy and the pull are along the normal, for the centre of mass of the kicked atoms with any ligands that hung on them, less any that have broken away. Their moment is that within the PAW spheres, which hold only part of it.", "columns": ["fs", "rise_Å", "kinetic_energy_eV", "the_cell's_potential_energy_eV", "pull_back_eV_per_Å", "moment_μB"], "rows": [[6.35, 0.54, 6.16, 1.33, 3.8, 0.0], [13.66, 1.06, 4.23, 2.95, 3.36, 0.0], [22.48, 1.58, 2.68, 4.21, 2.65, 0.0], [33.31, 2.08, 1.66, 5.17, 1.54, 0.43], [46.34, 2.56, 1.08, 5.86, 0.91, 0.54], [61.37, 3.01, 0.79, 6.18, 0.51, 0.58]], "hardest_pull_eV_per_Å": 3.8, "at_a_rise_of_Å": 0.54, "as_F_comes_clear": {"angle_from_the_normal_deg": 35, "kinetic_energy_of_its_sideways_motion_eV": 0.34, "kinetic_energy_of_the_slab_eV": 0.45, "largest_move_of_an_atom_of_the_slab_Å": 0.58}}, "least_energy_of_a_particle_that_could_give_the_kick": {"about": "By the kinematics of one elastic head-on collision, from the r²SCAN threshold. They hold only for one direct hit from behind the atom, as by an electron that has crossed a thin foil, and aren't thresholds for a plasma's ions.", "an_ion_eV": {"He": 12.9, "Ne": 7.43, "Ar": 8.5, "Kr": 12.3, "Xe": 16.8}, "an_electron_keV": 60.7}, "tests_of_the_method": {"The frozen removal energy in r²SCAN on a Γ-centred 3×3 mesh": {"eV": 5.76, "difference_eV": 0.0, "difference_%": 0.0}}, "structure": {"about": "In Å, with atoms counted from 0.", "cell": [[10.872, 0.0, 0.0], [0.0, 10.872, 0.0], [0.0, 0.0, 24.9]], "symbols": ["Si", "Si", "Si", "Si", "Si", "Si", "Si", "Si", "Si", "Si", "Si", "Si", "Si", "Si", "Si", "Si", "H", "H", "H", "H", "H", "H", "H", "H", "H", "H", "H", "H", "H", "H", "H", "H", "Si", "Si", "Si", "Si", "Si", "Si", "Si", "Si", "Si", "Si", "Si", "Si", "Si", "Si", "Si", "Si", "Si", "Si", "Si", "Si", "F", "F", "Si", "Si", "Si", "Si", "Si", "Si", "Si", "Si", "Si", "Si", "Si", "Si", "Si", "Si", "Si", "Si", "Si", "Si", "Si", "Si", "F", "F", "F", "F", "F", "F", "F", "F", "F", "F", "F", "F", "F", "F"], "positions": [[5.436, 5.436, 2.928], [8.154, 8.154, 2.928], [5.436, 0.0, 2.928], [8.154, 2.718, 2.928], [0.0, 5.436, 2.928], [2.718, 8.154, 2.928], [0.0, 0.0, 2.928], [2.718, 2.718, 2.928], [9.513, 6.795, 4.287], [1.359, 9.513, 4.287], [9.513, 1.359, 4.287], [1.359, 4.077, 4.287], [4.077, 6.795, 4.287], [6.795, 9.513, 4.287], [4.077, 1.359, 4.287], [6.795, 4.077, 4.287], [4.622, 4.638, 2.007], [6.25, 6.233, 2.007], [7.356, 7.339, 2.007], [8.951, 8.968, 2.007], [4.644, 10.056, 2.0], [6.227, 0.815, 2.0], [7.338, 1.927, 2.0], [8.969, 3.509, 2.0], [0.791, 6.251, 2.0], [10.08, 4.62, 2.0], [3.533, 8.945, 2.0], [1.903, 7.362, 2.0], [0.814, 0.798, 2.007], [10.057, 10.074, 2.007], [1.92, 1.904, 2.007], [3.515, 3.532, 2.007], [8.153, 5.433, 5.7], [0.01, 8.148, 5.564], [8.15, 0.001, 5.634], [10.861, 2.729, 5.652], [1.323, 6.832, 6.943], [4.081, 9.477, 7.109], [1.344, 1.396, 7.029], [4.117, 4.062, 6.924], [0.073, 5.472, 8.381], [2.618, 8.11, 8.421], [-0.026, -0.035, 8.3], [2.773, 2.764, 8.323], [3.59, 6.295, 9.605], [7.395, 9.987, 9.564], [4.069, 1.333, 9.663], [6.764, 4.003, 9.755], [0.944, 4.182, 11.661], [3.984, 7.323, 11.654], [2.373, 0.285, 10.872], [5.247, 2.768, 11.051], [2.773, 0.0, 12.384], [4.672, 6.549, 12.841], [13.601, -0.001, 5.701], [5.446, 2.706, 5.59], [13.588, -5.428, 5.637], [16.29, -2.717, 5.669], [6.768, 1.37, 6.971], [9.538, 4.062, 7.081], [6.765, -4.06, 7.056], [9.553, -1.39, 6.899], [5.511, -0.009, 8.415], [8.126, 2.667, 8.385], [5.401, -5.492, 8.378], [8.226, -2.696, 8.308], [9.096, 0.876, 9.561], [12.775, 4.562, 9.588], [9.545, -4.061, 9.726], [12.056, -1.402, 9.778], [8.223, -1.191, 11.719], [9.151, 0.901, 11.943], [7.9, -5.203, 10.927], [10.306, -2.329, 11.12], [8.388, 2.15, 12.562], [7.566, -2.052, 12.897], [2.577, -3.06, 12.203], [1.675, 3.384, 12.805], [6.766, -4.062, 11.111], [5.848, 1.916, 12.254], [4.783, 8.672, 11.362], [10.519, 0.817, 12.758], [10.809, -2.699, 12.597], [8.337, -5.603, 12.401], [0.601, 5.604, 12.272], [4.257, 3.839, 11.724], [12.183, 1.511, 10.895], [-0.474, 3.504, 11.373]], "held_atoms": [0, 1, 2, 3, 4, 5, 6, 7, 8, 9, 10, 11, 12, 13, 14, 15, 16, 17, 18, 19, 20, 21, 22, 23, 24, 25, 26, 27, 28, 29, 30, 31], "kicked_atoms": [75], "direction_of_the_kick": [0, 0, 1], "moves_of_over_0.2_Å_by_the_end_of_the_trial_at_7.563_eV": {"Si 45": [-0.03, -0.09, 0.32], "Si 66": [-0.09, -0.12, 0.14], "Si 70": [-0.07, -0.04, 0.57], "Si 71": [-0.02, -0.09, 0.19], "Si 73": [-0.14, 0.02, 0.23], "F 75": [0.68, 0.85, 3.31]}}, "run_times": ["r²SCAN relaxation in VASP (88 atoms): 790 s on 32 vCPUs (AMD EPYC).", "single point in VASP (r²SCAN), 7 runs (87 to 88 atoms): 76 to 510 s each on 32 vCPUs (AMD EPYC, Intel Xeon).", "single points of a free atom or molecule in VASP, in several spin states (r²SCAN) (1 atoms): 45 s on 16 vCPUs (AMD EPYC).", "a leg of a r²SCAN trajectory in VASP, 7 runs (88 atoms): 1,070 to 4,842 s each on 32 vCPUs (AMD EPYC, Intel Xeon).", "single points in VASP (r²SCAN, r²SCAN+rVV10, PBEsol, RPBE), 2 runs (87 to 88 atoms): 207 to 623 s each on 32 vCPUs (Intel Xeon).", "single points of a free atom or molecule in VASP, in several spin states (r²SCAN, r²SCAN+rVV10, PBEsol, RPBE) (1 atoms): 59 s on 16 vCPUs (AMD EPYC).", "r²SCAN single point in VASP, with Bader's charges by critic2 (88 atoms): 437 s on 32 vCPUs (AMD EPYC).", "single points in VASP (r²SCAN, HSE06), 2 runs (87 to 88 atoms): 935 to 3,022 s each on 32 vCPUs (AMD EPYC).", "single points of a free atom or molecule in VASP, in several spin states (r²SCAN, HSE06) (1 atoms): 47 s on 16 vCPUs (AMD EPYC)."]}